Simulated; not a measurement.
{"formula": "SrNbV2O8", "space_group": "P-3m1", "property": "band gap", "method": {"name": "HSE06, without phonons or spin–orbit coupling", "program": "dft", "known_error": "In our tests HSE06 and r²SCAN disagreed on which magnets are half-metals, as on Co₂MnSi and Co₂FeSi, and we have no test of one spin's gap against measurement."}, "notes": ["HSE06 exaggerates a metal's splitting of the spins, and can make a half-metal of one that really has no such gap, or no moments.", "The calculation keeps the crystal's symmetry, so it could miss a gap that needs orbitals or charges to order, or atoms to pair.", "Spin–orbit coupling, which is left out, can open a gap in a partly filled 4d or 5d shell.", "An atomic sphere holds only a third to three quarters of a 4d or 5d ion's spin.", "The remaining notes are on the crystal's structure and ground state.", "r²SCAN+U can choose the wrong magnetic order, or give one to a crystal that really has none."], "caution": "The crystal's structure or ground state is in some doubt; see the notes after the results.", "structure": {"cell": {"a": 5.565, "c": 6.794}, "sites": [["Sr", "1a", 0, 0, 0], ["Nb", "1b", 0, 0, 0.5], ["V", "2d", "1/3", "2/3", 0.2338], ["O", "2d", "1/3", "2/3", 0.9923], ["O", "6i", 0.1612, 0.8388, 0.318]], "relaxed_in": "r²SCAN+U (U = 1 eV on V)", "starting_structure": "a calculated one from the Alexandria database"}, "values": {"band_gap_eV": 0.0, "gap_of_one_spin_eV": 4.5, "sizes_of_the_largest_moments_within_atomic_spheres_μB": {"V": 0.24, "Nb": 0.23}}, "ground_state": {"method": "r²SCAN+U", "program": "dft", "energy_above_hull_meV_per_atom": 91, "band_gap_eV": 0.0, "magnetic_order": "ferromagnetic", "kind_of_order_is_decided_in_this_method": false}, "notes_on_the_results": {"notes": ["It is a half-metal in HSE06: the minority spin has a gap of 4.50 eV, with the Fermi level about 4.0 eV above the gap's lower edge.", "In r²SCAN+U it is a half-metal too.", "The remaining notes are on the crystal's structure and ground state.", "The magnetic order is undecided, since the lowest states are too close to rank with confidence.", "The Nb and V ions lie on a symmetry axis and, by a rough count from the net moment, may have their d level partly filled, and no run started from a Jahn–Teller distortion that alternates from ion to ion. So r²SCAN+U could have missed a gap that needs such a distortion, or an order of the orbitals or charges.", "The ground state's Fermi level lies about 0.6 eV above a gap of about 2.5 eV, with 1 electron between them for every 12 atoms.", "The crystal comes out as a metal with its U, which suits insulators: a U favours moments, and an order of charges or orbitals that would open a gap can be missed."]}, "run_times": {"this_property": ["HSE06 single point with band energies, 2 runs (12 atoms, 100 k-points, bands at 5 k-points, spin-polarised): 54 to 63 s each on 16 vCPUs.", "PBEsol+U single point, 2 runs (12 atoms, 18 k-points, spin-polarised): 6 to 7 s each on 4 vCPUs (AMD EPYC).", "PBEsol+U search for the lowest filling of the orbitals (12 atoms, 18 k-points, spin-polarised, light settings): 64 s on 4 vCPUs (AMD EPYC).", "Together these used 36 vCPU-minutes."]}}